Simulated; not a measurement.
{"formula": "HfTiC", "space_group": "Pmmn", "property": "Bader charges", "method": {"name": "r²SCAN, with Bader's analysis of the density", "program": "our DFT code", "known_error": "In our tests on over 100 crystals, our DFT code's and VASP's mean charges of an element differed by 0.01 e in the median, and by about 0.3 e at most, in perchlorates, where our DFT code's match a calculation with all the electrons."}, "notes": ["A Bader charge is not an oxidation state: in a salt it's usually smaller, and in an alloy it also counts how the atoms share the space.", "Our own script averages the atoms' charges, and gives any maximum of the density on a bond between two like atoms of a non-metal or metalloid to those atoms.", "Electrons between the atoms, as in an electride, count as an atom's unless the density has a maximum there.", "The values leave out spin–orbit coupling."], "structure": {"origin_choice": 2, "cell": {"a": 3.205, "b": 4.26, "c": 6.516}, "sites": [["Hf", "2a", 0.25, 0.25, 0.1402], ["Ti", "2a", 0.25, 0.25, 0.5975], ["C", "2b", 0.25, 0.75, 0.6239]], "relaxed_in": "r²SCAN", "starting_structure": "a calculated one from the Alexandria database"}, "values": {"mean_charges_e": {"Hf": 0.74, "Ti": 1.48, "C": -2.23}, "mean_basin_volumes_Å3": {"Hf": 20.3, "Ti": 10.2, "C": 14.0}}, "ground_state": {"method": "r²SCAN", "program": "our DFT code", "energy_above_hull_meV_per_atom": 63, "magnetic_order": "none"}, "run_times": {"this_property": ["Our DFT code, r²SCAN single point with Bader charges (6 atoms, 1,008 k-points): 26 s on 4 vCPUs (AMD EPYC)."]}}